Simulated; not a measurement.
{"formula": "AgNpTiO6", "space_group": "P-31c", "property": "relaxed structure and formation energy", "method": {"name": "r²SCAN", "program": "dft", "known_error": "On compounds of Pa to Cm in our tests, with or without rVV10, it missed over 50 measured formation enthalpies by 0.07 to 0.08 eV per atom and 147 volumes by 2.2% on average."}, "notes": ["A learned potential took the relaxation's first steps, and DFT finished it. No distortion of lower symmetry was looked for, except any that an order of spins or orbitals brings, so the crystal may be unstable against one.", "The values with spin–orbit coupling rest on a further run, with no atom moved. All the others leave it out. With Pa to Cm we haven't tested the coupling's effect on the formation energy against measurement, and it can differ much between functionals and between programs.", "The hull is built from a list of measured and predicted phases of these elements, in the same method. Most of those were relaxed by a learned potential and then loosely by DFT, which in a few left the potential's cell as it was.", "In our tests the cohesive energies of 22 transition metals missed by 0.4 eV per atom on average, and a compound carries its elements' errors in proportion.", "In our tests the cohesive energies of Th to Cm missed by up to 1 eV per atom.", "Our list of phases has no other structure of this formula, so none was compared.", "Neptunium has no stable isotope, so this crystal is radioactive.", "Where empty 5f levels set the gap, that in r²SCAN can be far narrower than a hybrid functional's, and we haven't tested it against measurement.", "With spin–orbit coupling a gap in r²SCAN is usually too narrow, so it needn't be nearer the real one than the gap without."], "caution": "Some of these results are doubtful; see the notes after them.", "structure": {"cell": {"a": 5.372, "c": 9.618}, "sites": [["Ag", "2b", 0, 0, 0], ["Np", "2c", "1/3", "2/3", 0.25], ["Ti", "2d", "2/3", "1/3", 0.25], ["O", "12i", 0.0073, 0.3761, 0.6415]], "relaxed_in": "r²SCAN", "before_relaxation": {"source": "a calculated one from the Alexandria database", "space_group": "P-31c", "cell": {"a": 5.413, "c": 9.932}, "sites": [["Ag", "2b", 0, 0, 0], ["Np", "2c", "1/3", "2/3", 0.25], ["Ti", "2d", "2/3", "1/3", 0.25], ["O", "12i", 0.0065, 0.3761, 0.6437]]}}, "values": {"formation_energy_eV_per_atom": -2.396, "energy_above_hull_meV_per_atom": 74, "cohesive_energy_eV_per_atom": 5.61, "band_gap_eV": 0.53, "gap_is_direct": false, "least_direct_gap_eV": 0.59, "density_g_per_cm3": 6.75, "volume_Å3_per_atom": 13.36, "magnetic_order": "none", "formation_energy_with_spin_orbit_eV_per_atom": -2.438, "band_gap_with_spin_orbit_eV": 0.38, "least_direct_gap_with_spin_orbit_eV": 0.43, "dimensions_of_bonding": 3, "is_polar": false, "nearest_neighbours_Å": {"Ti–O": 1.96, "Np–O": 2.02, "Ag–O": 2.42}, "neighbours": {"Ag": "6 O at 2.42 Å [AgO₆ octahedron]", "Np": "6 O at 2.02 Å [NpO₆ octahedron, angles 76 to 96°]", "Ti": "6 O at 1.96 Å [TiO₆ octahedron, angles 79 to 94°]", "O": "1 Ti at 1.96 Å, 1 Np at 2.02 Å and 1 Ag at 2.42 Å"}, "shortest_distances_of_other_pairs_Å": {"Np–Ti": 3.1, "Ag–Np": 3.92, "Ag–Ti": 3.92}, "lowest_mixture_of_other_formulas": [{"formula": "Ag2NpO4", "space_group": "C2/m", "share_of_atoms": 0.389, "formation_energy_eV_per_atom": -1.798, "structure_is_from": "Alexandria"}, {"formula": "TiO2", "space_group": "I4_1/amd", "share_of_atoms": 0.333, "formation_energy_eV_per_atom": -3.326, "structure_is_from": "the Materials Project"}, {"formula": "NpO3", "space_group": "I4/mcm", "share_of_atoms": 0.222, "formation_energy_eV_per_atom": -2.971, "structure_is_by_analogy": true}, {"formula": "O2", "space_group": "C2/m", "share_of_atoms": 0.056, "formation_energy_eV_per_atom": -0.028, "structure_is_from": "the Materials Project"}], "energy_above_that_mixture_meV_per_atom": 74}, "notes_on_the_results": {"notes": ["With a gap as narrow as this crystal's, r²SCAN can put the wrong valley lowest, as it does in Ge.", "Through its 6 O, Ag shares corners with 6 Np and 6 Ti. Through its 6 O, Np shares edges with 3 Ti, and corners with 6 Ag. Through its 6 O, Ti shares edges with 3 Np, and corners with 6 Ag.", "The formation energy is relative to fcc Ag, α-Np, ω-Ti (lower in r²SCAN than its usual form) and O₂ molecules.", "The TiO₂ in the mixture lies 14 meV per atom below its usual form, which is in space group P4_2/mnm (COD 9001681).", "No moments survive from a start with parallel spins.", "The band gap is indirect, from M to Γ. The least direct gap lies at M.", "Spin–orbit coupling changes the gap by at most a third, and on average narrows the direct gaps by under a third of the least one, so the bands are taken not to be inverted by it."]}, "run_times": {"relaxation_and_ground_state": ["The learned potential PET-OMat, first guess at the structure, which DFT may not use (18 atoms): 11 s on 4 vCPUs (AMD EPYC).", "r²SCAN single point, 4 runs (18 atoms): from 19 s (75 k-points) to 72 s (48 k-points, spin-polarised) on 4 vCPUs (Intel Xeon), summing to 2.6 min.", "r²SCAN single point (18 atoms, 48 k-points, spin-polarised): 41 s on 16 vCPUs (Intel Xeon).", "r²SCAN relaxation (18 atoms, 75 k-points, 6 steps): 30 s on 16 vCPUs (Intel Xeon).", "r²SCAN single point with band energies (18 atoms, 144 k-points, bands at 73 k-points): 14 s on 16 vCPUs (Intel Xeon).", "r²SCAN single point with band energies (18 atoms, 144 k-points, bands at 9 k-points): 21 s on 4 vCPUs (Intel Xeon).", "r²SCAN+SOC single point with band energies, 2 runs (18 atoms, 75 k-points): 57 s (bands at 10 k-points) and 5.2 min (with a search for the band edges over many further k-points) on 16 vCPUs (Intel Xeon).", "Together these used 2.2 vCPU-hours."]}}